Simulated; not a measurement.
{"material": "Yb on ZnTe(001)", "family": "semiconductors under one contact", "design": {"semiconductor": "ZnTe", "face": "(001)", "contact": "Yb"}, "name": "Yb on ZnTe(001)", "semiconductor": "ZnTe", "semiconductor_face": "(001)", "contact": "Yb", "contact_structure": "fcc", "contact_space_group": "Fm-3m", "spin": "none, so any magnetic order is left out", "terminating_element": null, "segregated_element": null, "method": "Periodic cells of alternating semiconductor and contact, each with two interfaces and its own orientation of the contact, which takes the strain. The learned potential PET-MAD chose each cell's endings and arrangement. Our DFT code then relaxed all but the semiconductor's middle in r²SCAN (PAW, 480 eV). A barrier joins r²SCAN's Fermi level to the bulk's HSE06 band edges through the electrostatic potential in that middle, with spin–orbit coupling in the valence edge. It and the interface energy are means of the cell's two interfaces. The interface energy is against the bulk semiconductor and the strained contact, whose strain energy is r²SCAN's, at the chemical potentials given, which are in the middle of any range that is left free, and against the pure element for any added atoms. What any stress in that crystal adds to their difference is taken out. The comparison with measurements doesn't test that strain energy. The interface energy with no reservoir has each cell at the potentials that favour it least, of those that the two crystals allow. A relaxation has settled once its forces are under 0.12 eV/Å and the next step promises under 0.03 eV, or once they are under 0.35 eV/Å and two steps have gained under 0.03 eV.", "check_against_measurements": {"summary": "The calculated electron barriers were compared with 84 published values, for cleanly laid metals and a few silicides on 16 semiconductors, and their difference between two semiconductors under one contact was 0.42 eV off (root mean square), or 0.38 eV without two partly finished cases. Diamond, SiC, GaN and ZnO were then set aside, as their barriers had been 0.6 to 1.2 eV off in separate checks of changing the contact, and on the other eleven it was 0.30 eV off, against 0.58 eV for predicting none, with barriers that were 0.16 eV too low on average, and nearly 0.4 eV on ZnS, ZnTe and CdTe. The difference between two contacts on one III–V crystal was worse than predicting none, and so was that between two nitrides or other such compounds on Si or Ge. On Ge, counting a later comparison, six of the seven contacts that were calculated under 0.35 eV measure 0.49 to 0.60. The ordered alloys, InAs, GaSb, AlSb, AlP, BP, BAs, BeTe, CdSe, the polar faces of CdS, compound contacts on any of these but Si and Ge, hole barriers, interface energies and the effect of changing the face are unchecked.", "properties": {"electron barrier": {"bar": "missed, with an error in a change of 0.42 eV, against a bar of 0.40 and 1.50 for predicting no change, once two partly finished cases are counted", "least_change_taken_as_resolved": "0.45 eV"}}, "failed": {"a barrier's change between two contacts on one III–V crystal": "an error in a change of 0.22 eV, against a bar of 0.40 and 0.17 for predicting no change", "a barrier's change between two nitrides or other such compounds on Si or Ge": "an error in a change of 0.36 eV, against a bar of 0.40 and 0.26 for predicting no change"}}, "notes": ["every interface is clean and at 0 K; the search lets the outer 3 to 4 Å of each crystal mix, which for a reactive metal can take up most or all of the contact, as that may be only 11 Å thick", "the search is short and can miss the lowest arrangement, and the barriers have no image lowering or band bending", "the k-mesh is shifted to leave out the zone's centre, so states at a band's very edge aren't sampled; a negative barrier means that the Fermi level lies in the band, and its size is rough", "VASP supplied the band edges' small steps from the k-mesh to the true extrema, and the spin–orbit shift"], "caution": "Some of these results are doubtful; see the notes after them.", "electron_barrier_eV": 0.12, "hole_barrier_eV": 1.84, "hse06_band_gap_eV": 1.96, "interface_energy_J_per_m2": -3.29, "interface_energy_with_no_reservoir_J_per_m2": -2.8, "values_are": "means over the cells", "cells_without_a_result": 0, "barrier_standard_error_eV": 0.14, "barrier_standard_error_is": "from the 0.14 eV by which such a contact's cells usually scatter", "chemical_potentials_against_the_elements_eV": {"Zn": -0.57, "Te": -0.57, "Yb": 0.0}, "cells": [{"contact_face": "(111)", "contact_strains_percent": [-0.2, -4.0], "area_angstrom2": 56.1, "formula": "Te30Yb26Zn24", "electron_barrier_eV": 0.12, "hole_barrier_eV": 1.84, "interface_energy_J_per_m2": -3.29, "k_mesh": [6, 4, 1], "largest_force_eV_per_angstrom": 0.055, "relaxation_settled": true, "thickest_mixed_layer_angstrom": 6.8, "contact_atoms": 26, "contact_atoms_over_3.6_angstrom_from_the_semiconductors": 3, "structure_from_the_learned_potential": {"lattice_angstrom": [[4.324, 4.324, 0.0], [-8.647, 4.324, 0.0], [6.193, -2.23, 44.981]], "species": ["Zn", "Te", "Te", "Yb", "Yb", "Yb", "Te", "Te", "Te", "Yb", "Yb", "Zn", "Zn", "Te", "Te", "Te", "Zn", "Zn", "Zn", "Te", "Te", "Te", "Zn", "Zn", "Zn", "Te", "Te", "Te", "Zn", "Zn", "Zn", "Te", "Te", "Te", "Zn", "Zn", "Zn", "Te", "Te", "Te", "Zn", "Zn", "Zn", "Te", "Te", "Te", "Zn", "Zn", "Zn", "Te", "Te", "Te", "Yb", "Yb", "Yb", "Zn", "Zn", "Te", "Te", "Yb", "Yb", "Yb", "Te", "Zn", "Te", "Yb", "Yb", "Yb", "Yb", "Yb", "Yb", "Yb", "Yb", "Yb", "Yb", "Yb", "Yb", "Yb", "Yb", "Yb"], "cartesian_positions_angstrom": [[-8.775, 4.423, -18.667], [-0.139, 4.395, -17.368], [-4.637, 3.882, -17.374], [-1.976, 1.955, -16.9], [-3.973, 8.322, -15.138], [-4.276, 3.742, -14.186], [-6.281, 6.268, -14.098], [-1.773, 1.78, -13.803], [-2.248, 6.051, -13.771], [0.252, 4.042, -12.821], [-4.479, 6.536, -11.31], [-2.974, 2.289, -11.277], [-1.034, 6.608, -11.298], [-6.526, 4.381, -10.069], [2.15, 4.343, -10.019], [-2.118, 4.419, -9.951], [-4.394, 4.293, -8.39], [0.06, 4.305, -8.372], [-8.66, 4.374, -8.389], [-4.33, 6.492, -6.92], [-0.002, 2.166, -6.874], [0.007, 6.476, -6.888], [-2.162, 2.162, -5.35], [-2.162, 6.486, -5.35], [2.162, 2.162, -5.35], [-2.162, 4.324, -3.822], [-6.486, 4.324, -3.822], [2.162, 4.324, -3.822], [0.0, 0.0, -2.293], [0.0, 4.324, -2.293], [-4.324, 4.324, -2.293], [0.0, 2.162, -0.764], [0.0, 6.486, -0.764], [-4.324, 6.486, -0.764], [-2.162, 6.486, 0.764], [2.162, 2.162, 0.764], [-2.162, 2.162, 0.764], [-6.486, 4.324, 2.293], [2.162, 4.324, 2.293], [-2.162, 4.324, 2.293], [0.0, 4.324, 3.822], [-4.324, 4.324, 3.822], [0.0, 0.0, 3.822], [0.0, 6.486, 5.35], [-4.324, 6.486, 5.35], [0.0, 2.162, 5.35], [2.167, 2.184, 6.855], [-2.161, 2.082, 6.798], [-2.168, 6.582, 6.824], [-2.147, 4.293, 8.353], [-6.508, 4.358, 8.593], [2.176, 4.344, 8.568], [0.047, 2.248, 9.876], [-4.42, 6.541, 10.024], [-4.295, 2.25, 9.883], [-2.206, 4.7, 11.109], [-2.209, 6.82, 12.259], [2.06, 2.414, 12.653], [-1.999, 2.159, 12.318], [-0.158, 4.719, 13.334], [-4.348, 4.365, 13.356], [-8.496, 4.356, 13.642], [-3.825, 6.199, 15.876], [-3.685, 1.655, 16.072], [-0.575, 1.107, 16.786], [-5.645, 3.726, 17.241], [-1.733, 4.124, 17.056], [1.778, 3.003, 16.023], [-8.814, 2.754, 18.974], [-3.106, 1.314, 19.201], [-5.649, 3.925, 21.212], [-2.076, 4.678, 20.984], [0.509, 2.074, 20.234], [-0.566, -1.174, 22.678], [-3.314, 1.578, 23.25], [2.603, -0.194, 24.919], [-2.539, 4.973, 24.71], [0.188, 2.436, 24.261], [-0.827, -0.41, 26.639], [-4.594, -0.013, 27.588]]}, "structure_relaxed_in_r2scan": {"lattice_angstrom": [[4.324, 4.324, 0.0], [-8.647, 4.324, 0.0], [5.946, -2.038, 43.525]], "species": ["Zn", "Te", "Te", "Yb", "Yb", "Yb", "Te", "Te", "Te", "Yb", "Yb", "Zn", "Zn", "Te", "Te", "Te", "Zn", "Zn", "Zn", "Te", "Te", "Te", "Zn", "Zn", "Zn", "Te", "Te", "Te", "Zn", "Zn", "Zn", "Te", "Te", "Te", "Zn", "Zn", "Zn", "Te", "Te", "Te", "Zn", "Zn", "Zn", "Te", "Te", "Te", "Zn", "Zn", "Zn", "Te", "Te", "Te", "Yb", "Yb", "Yb", "Zn", "Zn", "Te", "Te", "Yb", "Yb", "Yb", "Te", "Zn", "Te", "Yb", "Yb", "Yb", "Yb", "Yb", "Yb", "Yb", "Yb", "Yb", "Yb", "Yb", "Yb", "Yb", "Yb", "Yb"], "cartesian_positions_angstrom": [[-8.4, 4.496, -17.906], [0.076, 4.352, -16.797], [-4.258, 4.016, -17.159], [-1.859, 1.983, -16.728], [-4.025, 8.587, -14.722], [-4.244, 3.949, -14.058], [-6.169, 6.387, -13.838], [-1.739, 2.072, -13.656], [-2.225, 6.257, -13.85], [0.318, 4.328, -13.618], [-4.461, 6.484, -11.132], [-2.996, 2.181, -11.239], [-1.058, 6.539, -11.333], [-6.525, 4.337, -10.058], [2.134, 4.277, -10.008], [-2.203, 4.391, -9.976], [-4.406, 4.281, -8.391], [0.014, 4.281, -8.43], [-8.699, 4.366, -8.429], [-4.339, 6.49, -6.898], [-0.006, 2.155, -6.872], [-0.001, 6.453, -6.884], [-2.162, 2.162, -5.35], [-2.162, 6.486, -5.35], [2.162, 2.162, -5.35], [-2.162, 4.324, -3.822], [-6.486, 4.324, -3.822], [2.162, 4.324, -3.822], [0.0, 0.0, -2.293], [0.0, 4.324, -2.293], [-4.324, 4.324, -2.293], [0.0, 2.162, -0.764], [0.0, 6.486, -0.764], [-4.324, 6.486, -0.764], [-2.162, 6.486, 0.764], [2.162, 2.162, 0.764], [-2.162, 2.162, 0.764], [-6.486, 4.324, 2.293], [2.162, 4.324, 2.293], [-2.162, 4.324, 2.293], [0.0, 4.324, 3.822], [-4.324, 4.324, 3.822], [0.0, 0.0, 3.822], [0.0, 6.486, 5.35], [-4.324, 6.486, 5.35], [0.0, 2.162, 5.35], [2.166, 2.163, 6.928], [-2.165, 2.068, 6.865], [-2.162, 6.561, 6.913], [-2.079, 4.26, 8.4], [-6.479, 4.382, 8.648], [2.206, 4.344, 8.654], [0.09, 2.299, 9.966], [-4.359, 6.554, 10.188], [-4.247, 2.383, 10.071], [-2.183, 4.704, 11.157], [-2.091, 6.79, 12.342], [2.108, 2.319, 12.67], [-1.88, 2.068, 12.376], [-0.003, 4.637, 13.284], [-4.243, 4.26, 13.36], [-8.455, 4.241, 13.67], [-3.984, 6.061, 15.798], [-3.815, 1.581, 16.006], [-0.357, 1.017, 16.67], [-5.664, 3.644, 17.123], [-1.803, 4.004, 16.837], [1.813, 3.106, 16.165], [-8.707, 2.618, 18.748], [-3.066, 1.243, 18.982], [-5.57, 3.834, 20.735], [-2.001, 4.587, 20.483], [0.61, 1.933, 19.703], [-0.781, -1.078, 22.176], [-3.52, 1.676, 22.87], [2.306, -0.142, 24.019], [-2.757, 5.046, 23.848], [-0.086, 2.501, 23.422], [-0.708, 0.018, 26.131], [-4.547, 0.266, 26.448]]}}], "notes_on_the_results": {"notes": ["in cell 1 the two interfaces together are rich in the semiconductor's anions, as the search could choose among a face's endings and add atoms; a real contact with fewer to draw on could have another barrier", "Yb's 4f shell is in the valence; the metal's lattice, and so the strain energy that the interface energy rests on, depends on how that shell is treated", "a thin film of so reactive a metal may not keep the strain whose energy is taken out of the interface energy, and that strain energy is worth about 0.03 J/m², or under 1% of the interface energy", "at electron barriers under 0.19 eV the Fermi level is inside r²SCAN's own conduction band, whose electrons may hold the barrier up", "in its cell the two crystals have mixed, so the interface isn't abrupt: the barrier there is that of the mixed layer found, and not of the contact's own crystal and face, and the interface energy includes the heat of that reaction, as far as this thin cell and short search let it go", "the search could add or remove atoms at the chemical potentials given, as if from a reservoir, and the interface energy includes what that gained; had the two crystals been their only source, with pure elements left over, the same cells would give −2.80 J/m², or less if those elements reacted in turn", "in cell 1 the thin contact has sheared, changed its structure or lost its order, as most atoms in its middle have left its crystal's sites, and the interface energy includes what that gained", "the learned potential has this contact's own cell up to 9% from r²SCAN's, so its choice of cells is less sure", "the calculated gap is 0.2 to 0.4 eV narrower than the measured one"]}, "run_times": ["structure search with the learned potential PET-MAD, 2 runs (80 to 98 atoms): 450 to 549 s each on 16 vCPUs (AMD EPYC).", "r²SCAN relaxation in our DFT code (80 atoms): 1,236 s on 16 vCPUs (AMD EPYC).", "r²SCAN single point in our DFT code (80 atoms): 3,266 s on 16 vCPUs (Intel Xeon).", "r²SCAN relaxation of the bulk contact, strained and unstrained, in our DFT code (1 atoms): 26 s on 4 vCPUs (AMD EPYC)."]}